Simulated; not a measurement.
{"formula": "AsPO5", "space_group": "C2/c", "property": "Seebeck coefficient against doping and temperature", "of": {"carriers": "electrons"}, "method": {"name": "Boltzmann equation at a constant relaxation time, on r²SCAN's bands with spin–orbit coupling", "program": "The DFT code and BoltzTraP2 26.3.1", "known_error": "In our only tests with gaps over 1 eV in r²SCAN, on three oxides and TiCoSb, whose gaps reach 2.2 eV, it fell short of all 14 measured coefficients, typically by a third."}, "notes": ["BoltzTraP2 interpolated the bands from 152 k-points that symmetry leaves distinct, and misses further points near the edges by about 1 meV.", "Each mass is that of one parabolic band with as many electrons and the same conductivity or Seebeck coefficient.", "The values without an axis are for grains of all orientations side by side. In so low a symmetry the axes are the conductivity's principal ones, which are found anew at each doping and temperature.", "While one sign of carrier conducts, the coefficient depends on how the relaxation time changes with energy, and not on its length. The second set of values has scattering in proportion to the density of states, which in doped crystals missed measurements by more, nearly always falling short, and sometimes had the wrong sign.", "The highest power factor is sought among the dopings of 10¹⁷ to 10²¹ per cm³ that give the coefficient the carriers' own sign, and leave the Fermi level within 0.5 eV of the gap.", "Doping only moves the Fermi level in the static crystal's bands, which is crude at 10²¹ per cm³. Phonon drag and polarons are left out, and whether the crystal can be so doped or so heated isn't calculated.", "The remaining notes are on the crystal's structure and ground state.", "The gap in r²SCAN is typically 20 to 30% too narrow, by our tests."], "structure": {"cell": {"a": 6.379, "b": 7.843, "c": 6.536, "beta": 114.58}, "sites": [["As", "4a", 0, 0, 0], ["P", "4e", 0, 0.3256, 0.25], ["O", "4e", 0, 0.9145, 0.25], ["O", "8f", 0.1001, 0.2118, 0.1201], ["O", "8f", 0.1912, 0.439, 0.4137]], "relaxed_in": "r²SCAN", "starting_structure": "a calculated one from the Alexandria database"}, "values": {"net_doping_per_cm3": [1e+18, 1e+19, 1e+20, 1e+21], "seebeck_coefficient_microvolt_per_K": {"300 K": [-464, -269, -105, -30], "600 K": [-558, -361, -177, -61], "900 K": [-617, -419, -230, -90]}, "seebeck_coefficient_with_scattering_by_density_of_states_microvolt_per_K": {"300 K": [-409, -218, -67, -3], "600 K": [-500, -303, -123, -9], "900 K": [-551, -354, -165, -22]}, "seebeck_coefficient_by_axis_microvolt_per_K": {"best conducting": {"300 K": [-466, -272, -108, -36], "600 K": [-564, -368, -184, -73], "900 K": [-628, -431, -242, -107]}, "second": {"300 K": [-462, -268, -103, -26], "600 K": [-555, -358, -174, -52], "900 K": [-611, -413, -223, -76]}, "third": {"300 K": [-460, -266, -101, -21], "600 K": [-550, -353, -168, -44], "900 K": [-603, -406, -214, -67]}}, "conductivity_over_relaxation_time_1e18_per_ohm_m_s": {"300 K": [0.034, 0.34, 3.2, 23], "600 K": [0.032, 0.31, 3.0, 22], "900 K": [0.029, 0.29, 2.7, 21]}, "conductivity_over_relaxation_time_by_axis_1e18_per_ohm_m_s": {"best conducting": {"300 K": [0.043, 0.42, 4.1, 34], "600 K": [0.041, 0.41, 4.0, 34], "900 K": [0.038, 0.38, 3.8, 33]}, "second": {"300 K": [0.032, 0.31, 2.9, 19], "600 K": [0.029, 0.28, 2.7, 18], "900 K": [0.025, 0.25, 2.4, 17]}, "third": {"300 K": [0.029, 0.28, 2.6, 15], "600 K": [0.025, 0.25, 2.3, 14], "900 K": [0.022, 0.22, 2.1, 13]}}, "fermi_level_above_the_conduction_band_bottom_eV": {"300 K": [-0.07, -0.01, 0.09, 0.36], "600 K": [-0.21, -0.08, 0.06, 0.35], "900 K": [-0.36, -0.18, 0.02, 0.32]}, "conductivity_mass_in_electron_masses": {"300 K": [0.82, 0.83, 0.88, 1.2], "600 K": [0.89, 0.9, 0.94, 1.3], "900 K": [0.98, 0.99, 1.0, 1.4]}, "seebeck_mass_in_electron_masses": {"300 K": [0.79, 0.8, 0.82, 1.0], "600 K": [0.82, 0.82, 0.84, 1.0], "900 K": [0.87, 0.87, 0.89, 1.1]}, "highest_power_factor_over_relaxation_time_1e10_W_per_m_K2_s": {"300 K": 3.6, "600 K": 9.8, "900 K": 18}, "doping_at_that_power_factor_per_cm3": {"300 K": 7e+19, "600 K": 2e+20, "900 K": 4e+20}, "seebeck_coefficient_at_that_power_factor_microvolt_per_K": {"300 K": -130, "600 K": -135, "900 K": -130}, "gap_of_these_bands_eV": 3.56}, "ground_state": {"method": "r²SCAN", "program": "dft", "energy_above_hull_meV_per_atom": 14, "magnetic_order": "none"}, "notes_on_the_results": {"notes": ["The bands have a gap of 3.56 eV, against a gap of 3.56 eV without spin–orbit coupling.", "Within 0.3 eV of their bottom, the conduction bands have minima at Γ (one valley).", "The remaining notes are on the crystal's structure and ground state.", "The crystal lies 14 meV per atom above another structure of this formula, a measured one (COD 9012344) in space group P2_12_12_1."]}, "run_times": {"this_property": ["r²SCAN+SOC single point with band energies, 2 runs (14 atoms, 84 k-points): 14 s (bands at 90 k-points) and 30 s (bands at 86 k-points) on 16 vCPUs (Intel Xeon).", "BoltzTraP2, band interpolation and Boltzmann transport (14 atoms, 10 bands, 152 irreducible k-points): 8 s on 4 vCPUs (Intel Xeon).", "BoltzTraP2, band interpolation and search for valleys (14 atoms, 10 bands, 152 irreducible k-points): 2 s on 4 vCPUs (Intel Xeon).", "Together these used 12 vCPU-minutes."]}}